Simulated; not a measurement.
{"step": "CH3O* → CH3* + O*", "face": "tetragonal MoSi₂(110)", "about": "Part of a network of reactions for the thermal atomic layer deposition of MoSi2 on itself. The slab was cut from the crystal at rev-vdW-DF2's lattice (a = 3.215, c = 7.867 Å), and is 6.8 Å thick, with its lowest 50% of atoms held and Mo and Si outermost. In rev-vdW-DF2 its surface energy is 8% above that of the lowest face that was tried, (112), at chemical potentials midway between those of the film's equilibria with its two neighbouring solids. In rev-vdW-DF2's tests of this slab with Cl, CO and an adatom, a finer k-mesh than the energies' moved an energy of adsorption by up to 0.005 eV (0.2%), a wider cell (where the site was the same) by 0.007 eV (0.3%), and more held layers by 0.04 eV (2.1%), where the percentages are of those energies' mean size. The film is taken to be this form of the crystal, though it may grow in another, or be amorphous.", "method": "Plane-wave PAW DFT in our DFT code. rev-vdW-DF2 made the structures and vibrations, from starts that learned potentials proposed, and r²SCAN+rVV10, optB88-vdW and RPBE are single points on those structures. optB88-vdW is close kin to rev-vdW-DF2, so their agreement shows little, and RPBE has no dispersion, so it binds large fragments too weakly. A star marks what is adsorbed. Each fragment is alone in its cell on a clean face, where a film that grows is crowded and rough. Energies are electronic, with no zero-point energy unless they say so. The slab is Mo28Si56, with its lowest 42 atoms held, in a cell of 1.25 nm² by 22.5 Å, with a dipole correction. Its k-mesh is 2×2 shifted for structures and 3×3 for energies, which are extrapolated from a Gaussian smearing of 0.2 eV. Each energy had a search for lower electronic states. rev-vdW-DF2's also tested for a magnet, and the other methods have spin only where it found one. Wavenumbers are with the slab held still, so by the reduced mass the stretch of a bond to one of its atoms is too low, by up to about half where that atom is much the lighter. Reactants and products are each at their lowest found, and apart, from runs that aren't among those timed here. Atoms count as bonded within 1.22 times the sum of their covalent radii plus 0.1 Å, and hollows of different stacking aren't told apart.", "search": "The learned potential PET-MAD began 18 scans and 40 guesses with the bonds half made, and refined the lowest, which it also tried at 24 other places. Another learned potential climbed from 32 copies of the lowest tops. DFT tried 1 of the lowest paths, and a lower one may exist. Moves between sites and conformers are taken to be faster than the step. One calculator jumped between all these structures, which is the likely cause of any warning on its trajectory's energy.", "known_errors": ["Against 15 barriers of small molecules on Ru, Rh, Ir and NiAl, derived from measurements (three are those of functionals that match molecular beams, one of them RPBE), the mean absolute error was 0.41 eV (46% of the mean size) in rev-vdW-DF2, 0.50 (55%) in r²SCAN+rVV10, 0.35 (39%) in optB88-vdW and 0.16 (18%) in RPBE. On average rev-vdW-DF2 put the 7 from the gas 0.56 eV (77%) too low, the 5 splittings on the surface 0.29 eV (31%) too low and the 3 recombinations 0.28 eV (22%) too high. In rev-vdW-DF2, 29 differences between them of over 0.2 eV (0.87 on average) were 58% off, and 86% had the right sign. So rev-vdW-DF2 missed our pass mark (0.2 eV and 25%, with differences under 50% off and 85% right in sign). RPBE met it. Trends between faces are barely tested. No measured case had a halogen, a precursor or a large ligand, or was on Mo or a silicide.", "A random 162 steps were searched again on PET-MAD alone, about three times as hard and from another seed. In rev-vdW-DF2 its top was over 0.1 eV lower (about 14% of a typical barrier) in 24, and that much higher in 11. Only 10 of the lower ones were converged saddles that lead to the products, and those were at most 0.5 eV lower.", "As a test of the program alone, VASP made r²SCAN+rVV10 single points on the same structures for 1099 steps of smaller fragments without spin. Its barriers differed from our DFT code's by a mean 0.004 eV (0.6% of their mean size), and by at most 0.03."], "outcome": "The top is a saddle that was converged on DFT's forces, with a negative curvature along its mode. DFT relaxations from its two sides gave the structures before and after it. Those could stop at 0.05 eV/Å, so either may be a shelf and no true minimum.", "top_above_the_reactants_eV": {"rev-vdW-DF2": 1.21, "r²SCAN+rVV10": 1.29, "optB88-vdW": 1.24, "RPBE": 1.42, "range": "0.21 eV, 16% of their mean size (0.08 eV without RPBE)"}, "reaction_energy_eV": {"rev-vdW-DF2": -0.79, "r²SCAN+rVV10": -0.89, "optB88-vdW": -0.78, "RPBE": -0.57, "range": "0.32 eV, 42% of their mean size (0.11 eV without RPBE)", "signs": "agree"}, "rates": {"about": "By transition-state theory, at kT/h over the highest in free energy of the top and the two sides, with no tunnelling, diffusion or count of equivalent paths. Where two fragments meet, a constant is per site, and is to be multiplied by both coverages. The adsorbate's atoms vibrate harmonically on a rigid slab, with imaginary modes and those under 50 cm⁻¹ raised to that, which understates the entropy of what is loosely bound.", "°C": [200, 300, 400], "forward": {"rev-vdW-DF2_zero_point_change_to_the_top_eV": -0.11, "rev-vdW-DF2_prefactor_over_the_top_at_300_°C_per_s": "1.8e+12", "log10_rate_constant_per_s": {"rev-vdW-DF2": [0.4, 2.5, 4.0], "r²SCAN+rVV10": [-0.4, 1.8, 3.4], "optB88-vdW": [0.0, 2.2, 3.8], "RPBE": [-1.8, 0.7, 2.5], "range": [2.2, 1.8, 1.5], "range_without_RPBE": [0.8, 0.7, 0.6]}}, "backward": {"rev-vdW-DF2_zero_point_change_to_the_top_eV": -0.03, "rev-vdW-DF2_prefactor_over_the_top_at_300_°C_per_s": "3.2e+13", "log10_rate_constant_per_s": {"rev-vdW-DF2": [-7.7, -3.9, -1.3], "r²SCAN+rVV10": [-9.6, -5.5, -2.6], "optB88-vdW": [-7.9, -4.1, -1.4], "RPBE": [-7.5, -3.7, -1.1], "range": [2.1, 1.8, 1.5], "range_without_RPBE": [1.9, 1.6, 1.3]}}}, "in_rev-vdW-DF2": {"apart": {"CH3O*": "O to 1 Mo", "CH3*": "C to 1 Mo and 1 Si; H to 1 Mo", "O*": "O to 1 Mo and 2 Si"}, "along_the_path": {"before": {"eV_against_the_top_on_the_structures_mesh": -1.17, "parting_C1–O5_Å": 1.44, "bonded": "O to 1 Mo and 1 Si"}, "top": {"eV_against_the_top_on_the_structures_mesh": 0.0, "parting_C1–O5_Å": 1.86, "bonded": "C to 1 Mo; O to 1 Mo and 2 Si"}, "after": {"eV_against_the_top_on_the_structures_mesh": -1.96, "parting_C1–O5_Å": 3.04, "bonded": "C to 1 Mo; O to 1 Mo and 2 Si"}}, "at_the_top": {"bonds_to_the_slab_Å": {"C1–Mo(s)": [2.53], "O5–Si(s)": [1.91, 1.91], "O5–Mo(s)": [2.33]}, "own_bonds_Å": {"C1–H2": 1.09, "C1–H3": 1.09, "C1–H4": 1.12}, "bader_charge_e": -1.13, "bader_charges_e": {"C1": -0.01, "H2": 0.06, "H3": 0.06, "H4": 0.02, "O5": -1.26}, "work_function_eV": {"clean": 4.45, "with_it": 4.15}, "d_band_centre_of_the_bonded_atoms_when_clean_eV": -0.11, "largest_move_of_a_slab_atom_Å": 0.14, "wavenumbers_cm-1": "585i 84 153 226 236 300 371 732 777 1116 1294 1383 2743 3057 3150", "structure_Å": "C1 0.00 0.00 2.42; H2 0.86 -0.42 2.94; H3 -0.96 -0.09 2.94; H4 0.19 1.04 2.07; O5 -0.27 -1.42 1.25; Mo(s) 0.10 0.47 -0.06; Si(s) 0.98 -2.16 0.00; Si(s) -1.70 -1.65 0.00"}}, "run_times": ["a search for a fragment's poses with the learned potential PET-MAD (89 atoms): 209 s on 16 vCPUs (Intel Xeon).", "a search for a step's saddles with the learned potential PET-MAD (89 atoms): 1,434 s on 16 vCPUs (AMD EPYC).", "rev-vdW-DF2 search for a saddle and its ends in our DFT code, with the learned potential PET-MAD choosing the steps (89 atoms): 611 s on 16 vCPUs (Intel Xeon).", "rev-vdW-DF2 relaxation of a slab in our DFT code (84 atoms): 23 s on 16 vCPUs (AMD EPYC).", "rev-vdW-DF2 single point on a slab in our DFT code, with a search for lower electronic states, 3 runs (84 to 89 atoms): 35 to 422 s each on 16 vCPUs (AMD EPYC, Intel Xeon).", "r²SCAN+rVV10 single point on a slab in our DFT code, with a search for lower electronic states, 2 runs (84 to 89 atoms): 141 to 251 s each on 16 vCPUs (Intel Xeon).", "optB88-vdW single point on a slab in our DFT code, with a search for lower electronic states, 2 runs (84 to 89 atoms): 41 to 63 s each on 16 vCPUs (Intel Xeon).", "RPBE single point on a slab in our DFT code, with a search for lower electronic states, 2 runs (84 to 89 atoms): 39 to 101 s each on 16 vCPUs (AMD EPYC, Intel Xeon).", "searches for saddles and their ends with a learned potential, and not DFT (89 atoms): 22 s on one shared H100.", "rev-vdW-DF2 force constants of an adsorbate by finite differences in our DFT code (89 atoms): 589 s on 16 vCPUs (Intel Xeon)."]}